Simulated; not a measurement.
{"formula": "K2Ho2PaS6", "space_group": "C2/m", "property": "effective masses", "method": {"name": "r²SCAN+rVV10 without spin–orbit coupling or phonons, as the bare bands' conductivity masses, averaged over each edge's carriers at 300 K", "program": "Our DFT code and BoltzTraP2 26.3.1", "known_error": "We have no test on magnets or on bands as narrow as its holes', whose masses depend strongly on the functional, and whose real carriers often hop as small polarons."}, "notes": ["A carrier's mass is the harmonic mean over directions.", "The distance to the next band is the least at one k-point, among the states within 0.1 eV of the edge.", "A density-of-states mass is that of one band with both spins which would hold as many carriers.", "Real 4f levels, which are left out, can lie within the gap, and then take the place of a band edge.", "The moments are held in their order, which a real crystal may have lost at 300 K. Another order, even of nearly the same energy, can halve or double a heavy mass.", "Values are capped at 50 mₑ. A heavier mass is only rough, and the interpolation's noise can make it far too light.", "In reality an actinide's 5f bands are much changed by spin–orbit coupling and by correlation, which are left out, so the figures for any edge that is made of them are only a rough guide.", "Coordinates of k are in the reciprocal axes of the conventional cell.", "The remaining notes are on the crystal's structure and ground state.", "Few compounds of Pa have been made, so a missing competing phase is likelier than usual.", "Ho is calculated as trivalent, with its 4f electrons held in the core, so their moment and levels are left out. Its PAW file is pslibrary's, regenerated with an added f projector that was set by agreement with VASP.", "A partly filled 5f shell has several states in r²SCAN, and a calculation can end in one that is up to 0.1 eV per atom above the lowest, with another gap and another ranking of the magnetic orders.", "r²SCAN puts the filled 5f levels of protactinium too high and the empty ones too low, so the real gap may be much wider than r²SCAN's.", "The ground state's values with spin–orbit coupling are our DFT code's without it, plus the changes that VASP finds in r²SCAN, since our DFT code can't add it with our PAW files that hold 4f electrons in the core.", "r²SCAN+rVV10 can choose the wrong magnetic order, or give one to a crystal that really has none."], "caution": "Some of these results are doubtful; see the notes after them.", "values": {"electron_mass_mₑ": 1.4, "electron_masses_by_direction_mₑ": {"at 9° from [10−1]": 1.2, "along b": 1.4, "at 3° from [101]": 1.5}, "electron_density_of_states_mass_mₑ": 1.7, "effective_density_of_conduction_states_at_300_K_per_cm3": 5.4e+19, "conduction_bottom_at": "zone-boundary point k = (0.5, 0.5, −0.5)", "distance_to_the_next_conduction_band_of_its_spin_eV": 0.06, "distance_to_the_conduction_bottom_of_the_other_spin_eV": 0.11, "hole_mass_mₑ": 48, "hole_masses_by_direction_mₑ": {"at 4° from a": 28, "along b": 50, "at 4° from the normal to the ab plane": "over 50"}, "hole_density_of_states_mass_mₑ": 11, "effective_density_of_valence_states_at_300_K_per_cm3": 9.1e+20, "valence_top_at": "Γ", "distance_to_the_next_valence_band_of_its_spin_eV": 2.31, "distance_to_the_valence_top_of_the_other_spin_eV": 2.3}, "structure": {"cell": {"a": 6.918, "b": 11.991, "c": 7.735, "beta": 107.44}, "sites": [["K", "4g", 0, 0.1678, 0], ["Ho", "4h", 0, 0.3339, 0.5], ["Pa", "2c", 0, 0, 0.5], ["S", "4i", 0.2657, 0, 0.3005], ["S", "8j", 0.2324, 0.1677, 0.699]], "relaxed_in": "r²SCAN+rVV10", "starting_structure": "a calculated one from the Alexandria database"}, "ground_state": {"method": "r²SCAN+rVV10", "program": "our DFT code", "energy_above_hull_meV_per_atom": 25, "magnetic_order_without_4f_moments": "ferromagnetic", "kind_of_order_is_decided_in_this_method": false}, "notes_on_the_results": {"notes": ["Holes, whose edge lies at Γ: 27.8 mₑ at 4° from a, 49.5 along b and 150 at 4° from the normal to the ab plane, with a harmonic mean of 47.7. Their density-of-states mass, that of one band with both spins which would hold as many carriers as all their valleys do, is 10.9 mₑ. At the edge's own wavevector, the next band of its spin lies 2.38 eV lower. Among the states within 0.1 eV of the edge, that vertical distance falls to about 2.31 eV. The other spin's edge lies about 2.30 eV lower.", "HSE06 puts the valence top at zone-boundary point k = (0, 1, 0), so the holes' masses may differ from these.", "The gap of these bands, 0.65 eV, is well under HSE06's, 1.95, so their edges may be other states than the real ones, or have other shapes.", "The remaining notes are on the crystal's structure and ground state.", "The ground state's moments on protactinium are the spins alone, without the orbital moments that spin–orbit coupling brings. The real moments on protactinium, and their order, may be quite different, or they may vanish.", "The magnetic order is undecided, since the lowest states are too close to rank with confidence."]}, "run_times": {"this_property": ["Our DFT code, r²SCAN+rVV10 single point with band energies, 6 runs (11 atoms, 192 k-points, spin-polarised): from 22 s (bands at 30 k-points) to 81 s (bands at 320 k-points) on 16 vCPUs (Intel Xeon), summing to 4.5 min.", "BoltzTraP2, band interpolation and Boltzmann transport (11 atoms, 8 bands, 598 irreducible k-points): 40 s on 4 vCPUs (AMD EPYC).", "Together these used 74 vCPU-minutes."]}}